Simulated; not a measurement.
{"formula": "Sc2Hf4C3S3", "space_group": "C2/c", "property": "orbital make-up of the electronic states", "method": {"name": "r²SCAN, with Löwdin's projections of the states", "program": "our DFT code", "known_error": "In our tests on 61 crystals, our DFT code and VASP agreed within 0.05 eV on a centre and 1 point on a share nine times in ten, but another choice of orbitals often changes a share by 10 to 60% of itself, and typically moves a centre by 0.1 eV, or by 0.3 for an early metal's d and 0.7 for a metal's p."}, "notes": ["Our DFT code projects the states on free atoms' orbitals, made orthogonal by Löwdin's method, and our own script averages over energy, so counts and shares are approximate.", "A shell's centre is the mean energy of the middle 80% of its filled states, over all its element's atoms, and its marks are the means around their 10% and 90% points. Its count includes its share of the bonds, so a formally empty shell has one too.", "Energies are from the Fermi level, and states are counted down to −17 eV. A shell may have gaps between its marks, so its centre is a mean and needn't be a level. Weight in a distant band can pull a mark far out, and the centre too.", "Densities of states are of both spins, and are converged to about 5%, except beside narrow peaks and in dips. Those at the Fermi level are averaged over about 0.1 eV, so beside a steep edge they take in its tail.", "The rest of the states lies in shells that aren't named, such as most elements' outer s, or in no orbital, as between the atoms. Most metals' empty p shells aren't projected on, so their neighbours' counts and shares take in part of that weight.", "The d shell of Sc is wide enough to take in part of the neighbours' states, so its weight in the filled states and at the Fermi level can be too high.", "These states are calculated without spin–orbit coupling, which would split Hf 5d."], "structure": {"cell": {"a": 10.183, "b": 5.884, "c": 12.463, "beta": 105.85}, "sites": [["Sc", "8f", 0.0465, 0.0814, 0.8967], ["Hf", "8f", 0.1164, 0.4119, 0.0994], ["Hf", "8f", 0.2191, 0.4192, 0.4006], ["C", "4c", 0.25, 0.25, 0], ["C", "8f", 0.0851, 0.2552, 0.5], ["S", "4e", 0, 0.5819, 0.25], ["S", "8f", 0.1675, 0.0842, 0.2504]], "relaxed_in": "r²SCAN", "starting_structure": "a calculated one from the Open Quantum Materials Database"}, "values": {"filled_shells": {"Sc 3d": {"electrons_per_atom": 1.8, "centre_eV": -3.25, "lower_mark_eV": null, "upper_mark_eV": -0.4}, "Hf 5d": {"electrons_per_atom": 2.9, "centre_eV": null, "lower_mark_eV": null, "upper_mark_eV": -0.5}, "C 2p": {"electrons_per_atom": 3.4, "centre_eV": -3.27, "lower_mark_eV": -4.9, "upper_mark_eV": -2.4}, "S 3p": {"electrons_per_atom": 4.7, "centre_eV": -5.0, "lower_mark_eV": -6.6, "upper_mark_eV": -3.0}}, "states_at_the_fermi_level_per_eV_per_atom": 0.36, "mean_states_per_eV_per_atom_in_ranges_from_the_fermi_level": {"−1.5 to 0 eV": 0.22, "−0.3 to 0 eV": 0.36, "0 to 0.3 eV": 0.3, "0 to 1.5 eV": 0.26}, "shares_at_the_fermi_level_percent": {"Hf 5d": 61, "Sc 3d": 24, "C 2p": 5, "S 3p": 4, "the rest": 5}, "states_at_the_fermi_level_per_eV_per_atom_of_its_element": {"Sc 3d": 0.53, "Hf 5d": 0.66, "C 2p": 0.075, "S 3p": 0.058}}, "ground_state": {"method": "r²SCAN", "program": "our DFT code", "energy_above_hull_meV_per_atom": 42, "magnetic_order": "none"}, "notes_on_the_results": {"notes": ["Part of Hf 5d lies far down, among the s bands, which pull its lower mark down to −10.5 eV, and can pull its centre too, which comes out at −3.99 eV, so neither is given as a value.", "Part of Sc 3d lies far down, among the s bands, which pull its lower mark down to −9.2 eV, so that isn't given as a value.", "Within 1.5 eV of the Fermi level the density of states, per eV and atom and averaged over about 0.1 eV, is highest (0.44) at +1.35 eV. Within 1.5 eV of the Fermi level it is lowest (0.066) at the lower end of that range."]}, "run_times": {"this_property": ["Our DFT code, r²SCAN single point with density of states (24 atoms, 7×7×7 k-mesh, 14×14×14 k-mesh for the density of states): 7.0 min on 16 vCPUs (Intel Xeon)."]}}